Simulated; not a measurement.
{"material": "amorphous C₅₅Si₂₇N₁₁H₇ at 2.098 g/cm³", "family": "covalent amorphous films", "design": {"base": "C", "second": "Si", "second_percent": 27, "third": "N", "third_percent": 11, "fourth": "H", "fourth_percent": 7, "packing": 74}, "nominal_atomic_percent": {"C": 55.0, "H": 7.0, "N": 11.0, "Si": 27.0}, "method": "Learned potentials (NEPs) cooled 6 melts of about 106 atoms (starting temperature 3900 to 4000 K) at 8.6 to 35 K/ps, at the design's density. Of several coolings of each, the amorphous one of lowest energy was annealed by the learned potential PET-MAD. The amorphous ones were 3 from NEP89. r²SCAN+rVV10 then relaxed each glass's atoms at 0 K. Springs hindered gas molecules from forming while it was hot, and where there is Si they also hinder any O from bonding to C or H. The density is an input. So fast a quench leaves far more dangling bonds than a real film has, and the composition may really crystallise or unmix. VASP then calculated the cells in r²SCAN+rVV10 at one k-point, without spin. A learned potential proposes how the ions follow a strain or a field, and directions in which it slides are pinned. That can leave one cell's modulus a fifth too high. The moduli are Voigt's averages, an upper bound. Neighbours are counted within 0.4 Å of the sum of their covalent radii but not across four-membered rings, and their means are over the atoms other than hydrogen. The mean bond length averages each kind of bond's median, and leaves out bonds to hydrogen. The formation energy is from the elements' crystals and molecules, with no correction. The electrons' responses are plain r²SCAN's. The spectrum is of independent electrons on a finer mesh, with the empty bands raised by HSE06's shift. The index is at 633 nm, from ε∞ in a finite field, with that spectrum's dispersion.", "check_against_measurements": {"summary": "Against measurements on deposited films, at their measured densities, this method's mean error, and its root-mean-square error in a change, were: Young's modulus 15% high and 31% (9 cases, and 4 with no value); index 31% high and 76% (10 cases, and 7 with no value); dielectric constant κ 4% low and 23% (13 cases, and 1 with no value). Over amorphous materials of all sorts, they were 1% high and 2% for 50 bond lengths, and 1% high and 13% for 53 coordination numbers. The index did no better than predicting no change. No formation energy or thermal conductivity was compared.", "properties": {"Young's modulus": {"bar": "missed, with an error in a change of 31%, against a bar of 22% and 143% for predicting no change", "least_change_taken_as_resolved": "37%"}, "dielectric constant κ": {"bar": "missed, with an error in a change of 23%, against a bar of 15% and 40% for predicting no change", "least_change_taken_as_resolved": "27%"}, "mean bond length": {"bar": "missed, with an error in a change of 2.7% among films, against a bar of 2% and 22% for predicting no change", "least_change_taken_as_resolved": "4%"}, "mean coordination number": {"bar": "missed, with an error in a change of 13% (15% among films), against a bar of 10% and 69% for predicting no change", "least_change_taken_as_resolved": "17%"}}, "failed": {"refractive index": "an error in a change of 76%, against a bar of 3.5% and 18% for predicting no change"}}, "density_g_per_cm3": {"mean": 2.098, "standard_error": 0.0, "cells": 3}, "youngs_modulus_gpa": {"mean": 139.03, "standard_error": 4.29, "cells": 3}, "mean_coordination": {"mean": 3.313, "standard_error": 0.008, "cells": 3}, "mean_bond_length_angstrom": {"mean": 1.724, "standard_error": 0.002, "cells": 3}, "formation_energy_ev_per_atom": {"mean": 0.238, "standard_error": 0.011, "cells": 3}, "pressure_gpa": {"mean": -1.257, "standard_error": 0.294, "cells": 3}, "neighbours": {"C": {"C": {"number": 1.931, "median_distance_angstrom": 1.427}, "H": {"number": 0.12, "median_distance_angstrom": 1.095}, "N": {"number": 0.029, "median_distance_angstrom": 1.238}, "Si": {"number": 1.023, "median_distance_angstrom": 1.895}}, "H": {"C": {"number": 0.955, "median_distance_angstrom": 1.095}, "Si": {"number": 0.045, "median_distance_angstrom": 1.492}}, "N": {"C": {"number": 0.139, "median_distance_angstrom": 1.238}, "Si": {"number": 2.694, "median_distance_angstrom": 1.746}}, "Si": {"C": {"number": 2.081, "median_distance_angstrom": 1.895}, "N": {"number": 1.128, "median_distance_angstrom": 1.746}, "Si": {"number": 0.721, "median_distance_angstrom": 2.363}}}, "notes_on_the_results": {"remarks": ["3 of the 6 melts ended with crystallites or stacked layers, and are left out.", "Cell 2 gave no response to a field. Its gap in r²SCAN is under 0.25 eV, which is too narrow for a finite field.", "Cell 3 gave no response to a field. The electrons didn't reach self-consistency.", "HSE06's highest filled and lowest empty levels at Γ, which may be a defect's, lie 0.27, 0.93 eV apart in the cells. It puts the six levels on each side of the gap 0.55 eV further apart, on average, than r²SCAN does."]}, "run_times": ["melt and quenches on learned NEPs in LAMMPS, and an anneal on PET-MAD-S 1.6, 6 runs (103 to 108 atoms): 4,508 to 4,723 s each on 4 vCPUs (AMD EPYC, Intel Xeon).", "r²SCAN+rVV10 relaxation in VASP, 3 runs (103 to 108 atoms): 809 to 973 s each on 16 vCPUs (AMD EPYC, Intel Xeon).", "a step, with no result, 2 runs: 62 to 3,737 s each on 16 vCPUs (AMD EPYC).", "r²SCAN+rVV10 elastic constants in VASP, 3 runs (103 to 108 atoms): 803 to 1,396 s each on 16 vCPUs (AMD EPYC).", "HSE06 levels in VASP, 2 runs (103 to 108 atoms): 58 to 652 s each on 16 vCPUs (AMD EPYC, Intel Xeon).", "r²SCAN optical spectrum in VASP, 2 runs (103 to 108 atoms): 443 to 572 s each on 16 vCPUs (AMD EPYC, Intel Xeon)."]}